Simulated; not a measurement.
{"formula": "ErSnGe", "space_group": "Cmcm", "property": "electric field gradients and quadrupole couplings", "method": {"name": "r²SCAN", "program": "our DFT code", "known_error": "In our tests on 74 crystals, 83 quadrupole couplings of various elements lay typically 10% from the measured ones, and within 25% four times in five, though small ones can be far off."}, "notes": ["The gradients are for atoms at rest. Vzz is the tensor's principal value of largest size. A coupling is the size of eQVzz/h, for the isotope's tabulated quadrupole moment Q (Stone, IAEA, INDC(NDS)-0833, 2021).", "Spin–orbit coupling is left out, which can move the gradients at and beside Sn. In our tests it moved some heavy elements' by next to nothing, and Bi's in Bi₂Se₃ by over half.", "In our tests on five metals of lanthanides with 4f in the core, each relaxed in both codes, our DFT code's and VASP's gradients at atoms other than the lanthanide and Pt differed by up to a quarter, and small ones and their asymmetries by more.", "Any hyperfine field from the 4f moments of Er is left out.", "The remaining notes are on the crystal's structure and ground state.", "Er is calculated as trivalent, with its 4f electrons held in the core, so their moment and levels are left out. Its PAW file is pslibrary's, regenerated with an added f projector that was set by agreement with VASP.", "The ground state's values with spin–orbit coupling are our DFT code's without it, plus the changes that VASP finds in r²SCAN, since our DFT code can't add it with our PAW files that hold 4f electrons in the core."], "caution": "Some of these results are doubtful; see the notes after them.", "values": {"sites": {"Er": {"Vzz_1e21_V_per_m2": null}, "Sn": {"Vzz_1e21_V_per_m2": -16.7, "asymmetry": 0.13}, "Ge": {"Vzz_1e21_V_per_m2": -11.0, "asymmetry": 0.71, "Vzz_axis": "along a", "isotope": "73Ge", "quadrupole_coupling_size_MHz": 52.0, "highest_NQR_line_MHz": 8.3}}}, "structure": {"cell": {"a": 4.226, "b": 16.315, "c": 4.017}, "sites": [["Er", "4c", 0, 0.095, 0.25], ["Sn", "4c", 0, 0.7443, 0.25], ["Ge", "4c", 0, 0.4481, 0.25]], "relaxed_in": "r²SCAN", "starting_structure": "a calculated one from the Materials Project"}, "ground_state": {"method": "r²SCAN", "program": "our DFT code", "energy_above_hull_meV_per_atom": 0, "magnetic_order_without_4f_moments": "none"}, "notes_on_the_results": {"notes": ["In 10²¹ V/m², Vzz comes out as −2.93 (asymmetry 0.86) at Er. That isn't given as a value, since the 4f electrons are frozen as a round shell, which leaves out their own gradient.", "By Löwdin's projections, Ge's p orbital along the axis of Vzz holds 1.12 electrons, and the two across it 0.87 each on average. These counts move charge from anions to cations, so they compare only between sites with like neighbours, and to about 0.03 electron. In our tests such counts followed large changes of a gradient, but not always those of about 10%.", "At Sn, a coarser mesh of k-points may change the gradient by up to a quarter, or by 0.04 × 10²¹ V/m² where it is small.", "Where the asymmetry is near 1, Vzz's sign and axis say little."]}, "run_times": {"this_property": ["Our DFT code, r²SCAN single point with electric field gradients (6 atoms, 2,750 k-points): 17 s on 16 vCPUs (AMD EPYC).", "Our DFT code, r²SCAN single point with electric field gradients (6 atoms, 1,350 k-points): 29 s on 4 vCPUs (AMD EPYC).", "Our DFT code, r²SCAN single point (6 atoms, 630 k-points): 25 s on 4 vCPUs (AMD EPYC).", "Together these used 8.1 vCPU-minutes."]}}